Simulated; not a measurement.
{"title": "Ligand's removal by a reducing agent's fragment, on bare Co(0001): first SiMe₃Cl dissociates at its bond to Cl; and in this step the two parts join again and leave", "sort": "ligand's removal by a reducing agent's fragment", "process": "Steps of this sort occur in the reducing step of a metal's deposition. These molecules and this surface are one of many combinations that were calculated for comparison, and need not be a working process.", "equation": "Cl* + SiMe₃* → SiMe₃Cl", "notation": "A star marks what is bound to the surface. Me is methyl.", "surface": "bare Co(0001), carrying the product of SiMe₃Cl → SiMe₃* + Cl*. Its Si atom is bonded to three Co of the face's own", "molecules": ["SiMe₃Cl, chlorotrimethylsilane"], "series": [{"series": "on several surfaces: first SiMe₃Cl dissociates at its bond to Cl; and in this step the two parts join again and leave", "what_changes": "the surface", "here": "bare Co(0001)"}, {"series": "on bare Co(0001): first SiMe₃L dissociates at its bond to L; and in this step the two parts join again and leave", "what_changes": "the ligand L", "here": "Cl"}, {"series": "on bare Co(0001): first a precursor of Si dissociates at its bond to Cl; and in this step the two parts join again and leave", "what_changes": "the rest of the precursor", "here": "SiMe₃Cl"}], "method": {"slab": "The slab was cut from the bulk crystal, with 4 atomic layers. The lowest 2 are held at the bulk's places. The cell has r²SCAN+rVV10's own lattice constants. For this record DFT relaxed all but the 32 held atoms of the slab's 78 (Co₆₄SiC₃H₉Cl), in a periodic cell of 9.85 by 9.85 Å at 120° (0.84 nm²) that is 25 Å high.", "dft": "Plane-wave PAW DFT in our DFT code, with a cutoff of 510 eV (around which the plane waves fade out), a 3×3 mesh of k-points shifted from Γ by 0.5 and 0.5 of a step, Gaussian smearing of 0.2 eV and a dipole correction. Each gas is one molecule in a box, at the same cutoff. Structures were converged on r²SCAN+rVV10's own forces, to 0.03 eV/Å unless a doubt says otherwise, by our optimiser, in which a learned potential only chooses the next point. Each energy is then a single point with a search for lower electronic states, magnetic ones included. That search keeps the metal's magnetic order.", "search": "Paths were searched with the potential PET-OMat (PET-OMat-S 1.0, learned from PBE with spin), with D3(BJ) added. From 1 choice of reacting atoms it relaxed 160 poses with the bonds half made, tried to climb from 32 of them to saddles, and drove the bonds from 20 other starts, and found 20 paths, repeats included. A second learned potential made 156 further searches for saddles. 4 of the lowest paths were then tried in DFT. The record gives one that runs downhill from the gas if there is one, and otherwise the lowest, preferring those without side reactions. Each saddle has a negative curvature in DFT, and was followed down on both sides. A lower path, or another reaction altogether, may exist.", "zero_point_terms": "They are harmonic, from the vibrations of 20 atoms at and around the reacting bonds, with all the others held. Each is for r²SCAN+rVV10's own states, and needn't suit a method whose value is between others."}, "known_errors": ["This sort of step hasn't been checked against measurements. Where 17 of our saddles' energies from the gas were set against experiments, mostly for small molecules on silicon and metals, r²SCAN+rVV10 was off by 0.38 eV on average (70% of their mean size), and too low in 16. On the same structures the error was 0.30 eV (55%) in rev-vdW-DF2, 0.28 eV (51%) in RPBE.", "In 97 random steps of this kind, searched with one potential, a second search with twice the tries found a path more than 0.1 eV lower, or one with no barrier, in 16, where barriers averaged 0.9 eV. Three slower ones hadn't ended, and neither search can find a mechanism that wasn't among its routes.", "On our structures, mostly of non-metals, VASP's single points repeated 133 of r²SCAN+rVV10's barriers to 0.008 eV on average (1% of their mean size), and 159 reaction energies to 0.012 eV (1%). A finer k-mesh moved such values by under 0.01 eV on average (under 1%), and by 0.17 eV at most.", "Energies are electronic ones, extrapolated to no smearing, with no zero-point, thermal or entropy terms and no spin–orbit coupling. They hold for this slab and coverage, and the slab's size wasn't varied for this case."], "reacting_bonds": {"site_and_mechanism": "from neighbouring sites", "bonds_to_form": ["Si65–Cl78"], "bonds_free_to_break_or_stay": ["Si65–Co59", "Si65–Co63", "Si65–Co64", "Cl78–Co52", "Cl78–Co53", "Cl78–Co56"]}, "outcome": "One saddle was found on the path. The path's largest rise is from the surface before the step to the products apart.", "values": [{"quantity": "barrier", "definition": "The energy of the saddle less that of the surface before the step.", "eV": {"r²SCAN+rVV10": 1.56, "rev-vdW-DF2": 1.44, "RPBE": 1.21}, "agreement": "The slab's 2 methods with dispersion span 0.12 eV, or 8% of r²SCAN+rVV10's value.", "zero_point_term_to_add_eV": {"r²SCAN+rVV10": 0.01}}, {"quantity": "reverse barrier", "definition": "The energy of the saddle less that of the path's end.", "eV": {"r²SCAN+rVV10": 0.53, "rev-vdW-DF2": 0.63, "RPBE": 0.97}, "agreement": "The slab's 2 methods with dispersion span 0.10 eV, or 19% of r²SCAN+rVV10's value.", "zero_point_term_to_add_eV": {"r²SCAN+rVV10": -0.01}}, {"quantity": "largest rise", "definition": "Each method's own largest rise from one state to a later one, between the reactants and the products, among the states that it calculated. In r²SCAN+rVV10 it's from the surface before the step to the products apart.", "eV": {"r²SCAN+rVV10": 1.67, "rev-vdW-DF2": 1.44, "RPBE": 1.21}, "agreement": "The slab's 2 methods with dispersion span 0.23 eV, or 14% of r²SCAN+rVV10's value.", "zero_point_term_to_add_eV": {"r²SCAN+rVV10": 0.01}}, {"quantity": "reaction energy", "definition": "The energy of the products apart less that of the surface before the step. It's negative where the step releases energy. The surface after was relaxed from this path's end, and may not be in its lowest form.", "eV": {"r²SCAN+rVV10": 1.67, "rev-vdW-DF2": 1.34, "RPBE": -0.12}, "zero_point_term_to_add_eV": {"r²SCAN+rVV10": 0.01}}, {"quantity": "reaction energy before anything leaves", "definition": "The energy of the path's end less that of the surface before the step.", "eV": {"r²SCAN+rVV10": 1.03, "rev-vdW-DF2": 0.81, "RPBE": 0.24}, "zero_point_term_to_add_eV": {"r²SCAN+rVV10": 0.02}}, {"quantity": "desorption energy of what leaves", "definition": "The energy of the products apart less that of the path's end. It includes the surface's relaxation afterwards, and no barrier to it was searched for.", "eV": {"r²SCAN+rVV10": 0.64, "rev-vdW-DF2": 0.53, "RPBE": -0.37}, "zero_point_term_to_add_eV": {"r²SCAN+rVV10": -0.01}}], "rate_constants": {"about": "log₁₀ of rates in s⁻¹ over one saddle at one site, by harmonic transition-state theory. Each takes its method's energies, and r²SCAN+rVV10's quantum vibrations of the atoms that the zero-point terms cover, with those under 50 cm⁻¹ raised to that. The spread is that of the methods with dispersion. It isn't the whole error, since tunnelling, other paths, anharmonic motion and the other atoms' entropy are left out. None is given where a barrier is too low for the theory, or from a molecule that the method binds by under 3kT. They haven't been checked against measurements, and aren't rates of growth or etching.", "tables": [{"of": "From the surface before the step over the saddle. The products lie above this saddle, so the whole step can be far slower.", "rates": [{"celsius": 100, "log10_per_second": {"r²SCAN+rVV10": -8.5, "rev-vdW-DF2": -6.9, "RPBE": -3.8}, "spread_in_decades": 1.6}, {"celsius": 200, "log10_per_second": {"r²SCAN+rVV10": -4.0, "rev-vdW-DF2": -2.8, "RPBE": -0.3}, "spread_in_decades": 1.2}, {"celsius": 300, "log10_per_second": {"r²SCAN+rVV10": -1.1, "rev-vdW-DF2": -0.1, "RPBE": 1.9}, "spread_in_decades": 1.0}, {"celsius": 400, "log10_per_second": {"r²SCAN+rVV10": 0.9, "rev-vdW-DF2": 1.8, "RPBE": 3.5}, "spread_in_decades": 0.9}]}, {"of": "Backwards from the path's end over the saddle. The molecule can desorb instead, so this doesn't rank gases by how readily they react.", "rates": [{"celsius": 100, "log10_per_second": {"r²SCAN+rVV10": 5.0, "rev-vdW-DF2": 3.5, "RPBE": null}, "spread_in_decades": 1.5}, {"celsius": 200, "log10_per_second": {"r²SCAN+rVV10": 6.5, "rev-vdW-DF2": 5.3, "RPBE": null}, "spread_in_decades": 1.2}, {"celsius": 300, "log10_per_second": {"r²SCAN+rVV10": 7.4, "rev-vdW-DF2": 6.5, "RPBE": null}, "spread_in_decades": 0.9}, {"celsius": 400, "log10_per_second": {"r²SCAN+rVV10": 8.1, "rev-vdW-DF2": 7.3, "RPBE": null}, "spread_in_decades": 0.8}]}]}, "notes": ["A separate search over sites and conformers found no product of this equation alone that lies more than 0.05 eV below this path's."], "states": {"about": "All of these are r²SCAN+rVV10's, unless a key names another method. An atom's number is its place in the cell, and a bonded neighbour is any atom within about 1.3 times the sum of the covalent radii, which at a saddle can be a mere contact. Energies count from the surface before the step, with any arriving gas far away. An imaginary wavenumber is from DFT's curvature along a direction that the optimiser's model gave, so its size is a lower limit. Atoms' moments are Hirshfeld's. Where a molecule has no bound empty level, its LUMO is a state of its box. A d band's centre is taken from 10 eV below the Fermi level to 5 eV above. The dipole is the whole cell's, and is positive where its positive end is on top.", "in_order": [{"state": "the surface before the step", "is": "a minimum", "energy_eV": 0.0, "lengths_Å": {"Si65–Cl78": 4.33, "Si65–Co59": 2.57, "Si65–Co63": 2.6, "Si65–Co64": 2.6, "Cl78–Co52": 2.36, "Cl78–Co53": 2.35, "Cl78–Co56": 2.35}, "bonded_neighbours_Å": {"Co52": "Cl78 2.36, 9 Co at 2.41 to 2.53", "Co53": "Cl78 2.35, 9 Co at 2.43 to 2.55", "Co56": "Cl78 2.35, 9 Co at 2.42 to 2.55", "Co59": "9 Co at 2.42 to 2.47, Si65 2.57", "Co63": "9 Co at 2.42 to 2.47, Si65 2.60", "Co64": "9 Co at 2.42 to 2.47, Si65 2.60", "Si65": "C70 1.90, C74 1.90, C66 1.90, Co59 2.57, Co63 2.60, Co64 2.60", "Cl78": "Co56 2.35, Co53 2.35, Co52 2.36"}, "bader_charges_e": {"Co52": 0.13, "Co53": 0.12, "Co56": 0.12, "Co59": -0.01, "Co63": 0.0, "Co64": 0.0, "Si65": 2.07, "Cl78": -0.58}, "moments_muB": {"cell": 114.82, "Co52": 1.8, "Co53": 1.78, "Co56": 1.78, "Co59": 1.74, "Co63": 1.75, "Co64": 1.75, "Si65": -0.03, "Cl78": 0.09}, "work_function_eV": 4.42, "d_band_centres_from_the_fermi_level_eV": {"Co52": -1.82, "Co53": -1.8, "Co56": -1.8, "Co59": -1.81, "Co63": -1.82, "Co64": -1.82}, "cell's_moment_by_method_muB": {"r²SCAN+rVV10": 114.8, "rev-vdW-DF2": 106.3, "RPBE": 107.3}, "dipole_e_Å": 0.34}, {"state": "the path's start", "is": "a minimum", "energy_eV": 0.0, "lengths_Å": {"Si65–Cl78": 4.33, "Si65–Co59": 2.57, "Si65–Co63": 2.6, "Si65–Co64": 2.61, "Cl78–Co52": 2.36, "Cl78–Co53": 2.34, "Cl78–Co56": 2.35}}, {"state": "the saddle", "is": "a saddle", "energy_eV": 1.56, "lengths_Å": {"Si65–Cl78": 2.41, "Si65–Co59": 5.0, "Si65–Co63": 3.7, "Si65–Co64": 4.0, "Cl78–Co52": 2.46, "Cl78–Co53": 2.41, "Cl78–Co56": 2.37}, "angles_deg": {"Co59–Si65–Cl78": 107, "Co63–Si65–Cl78": 89, "Co64–Si65–Cl78": 82, "Co52–Cl78–Si65": 80, "Co53–Cl78–Si65": 135, "Co56–Cl78–Si65": 122}, "imaginary_wavenumber_per_cm": 142, "bonded_neighbours_Å": {"Co52": "9 Co at 2.42 to 2.55, Cl78 2.46", "Co53": "Cl78 2.41, 9 Co at 2.41 to 2.55", "Co56": "Cl78 2.37, 9 Co at 2.42 to 2.55", "Co59": "9 Co at 2.38 to 2.47", "Co63": "9 Co at 2.38 to 2.47", "Co64": "9 Co at 2.37 to 2.47", "Si65": "C74 1.86, C66 1.86, C70 1.87, Cl78 2.41", "Cl78": "Co56 2.37, Co53 2.41, Co52 2.46, Si65 2.41"}, "bader_charges_e": {"Co52": 0.0, "Co53": 0.07, "Co56": 0.08, "Co59": -0.03, "Co63": -0.02, "Co64": -0.02, "Si65": 2.69, "Cl78": -0.69}, "moments_muB": {"cell": 114.69, "Co52": 1.73, "Co53": 1.77, "Co56": 1.75, "Co59": 1.81, "Co63": 1.8, "Co64": 1.8, "Si65": -0.07, "Cl78": 0.04}, "work_function_eV": 3.61, "dipole_e_Å": 0.72}, {"state": "the path's end", "is": "a minimum", "energy_eV": 1.03, "lengths_Å": {"Si65–Cl78": 2.13, "Si65–Co59": 5.26, "Si65–Co63": 4.12, "Si65–Co64": 4.7, "Cl78–Co52": 2.55, "Cl78–Co53": 3.44, "Cl78–Co56": 3.6}, "bonded_neighbours_Å": {"Co52": "9 Co at 2.46 to 2.49, Cl78 2.55", "Co53": "9 Co at 2.38 to 2.49", "Co56": "9 Co at 2.38 to 2.48", "Co59": "9 Co at 2.39 to 2.47", "Co63": "9 Co at 2.37 to 2.48", "Co64": "9 Co at 2.37 to 2.48", "Si65": "C74 1.85, C66 1.85, C70 1.86, Cl78 2.13", "Cl78": "Si65 2.13, Co52 2.55"}, "bader_charges_e": {"Co52": 0.08, "Co53": -0.02, "Co56": -0.01, "Co59": -0.03, "Co63": -0.03, "Co64": -0.02, "Si65": 2.93, "Cl78": -0.78}, "moments_muB": {"cell": 114.59, "Co52": 1.77, "Co53": 1.81, "Co56": 1.81, "Co59": 1.79, "Co63": 1.8, "Co64": 1.81, "Si65": -0.01, "Cl78": 0.0}, "work_function_eV": 3.76, "dipole_e_Å": 0.65}, {"state": "the surface after the step", "is": "a minimum", "bonded_neighbours_Å": {"Co52": "9 Co at 2.39 to 2.46", "Co53": "9 Co at 2.39 to 2.46", "Co56": "9 Co at 2.39 to 2.46", "Co59": "9 Co at 2.39 to 2.46", "Co63": "9 Co at 2.39 to 2.46", "Co64": "9 Co at 2.39 to 2.46"}, "bader_charges_e": {"Co52": -0.02, "Co53": -0.02, "Co56": -0.02, "Co59": -0.02, "Co63": -0.02, "Co64": -0.02}, "moments_muB": {"cell": 114.57, "Co52": 1.8, "Co53": 1.8, "Co56": 1.8, "Co59": 1.8, "Co63": 1.8, "Co64": 1.8}, "work_function_eV": 5.11, "cell's_moment_by_method_muB": {"r²SCAN+rVV10": 114.6, "rev-vdW-DF2": 106.6, "RPBE": 107.5}, "dipole_e_Å": 0.02}, {"state": "the leaving gas", "is": "a molecule of SiC₃H₉Cl", "lengths_Å": {"Si65–Cl78": 2.08}, "bonded_neighbours_Å": {"Si65": "C74 1.86, C70 1.86, C66 1.86, Cl78 2.08", "Cl78": "Si65 2.08"}, "bader_charges_e": {"Si65": 2.96, "Cl78": -0.81}, "homo_lumo_gap_eV": {"r²SCAN+rVV10": 7.08}}]}, "structures": {"about": "Positions in Å of the reacting groups and the atoms that hold them, with the vacuum along +z. The slab is periodic in its plane, so two bonded atoms may be printed a cell apart. The minima and saddles are r²SCAN+rVV10's.", "the path's start": "Co52 -2.49 7.10 12.04; Co53 -1.24 9.29 12.06; Co56 0.04 7.09 12.06; Co59 -6.16 4.98 12.05; Co63 -3.70 4.97 12.04; Co64 -4.94 7.11 12.04; Si65 -4.97 5.66 14.21; C66 -6.45 4.77 15.00; H67 -6.31 4.90 16.08; H68 -7.42 5.21 14.73; H69 -6.48 3.71 14.78; C70 -5.01 7.39 15.00; H71 -5.96 7.90 14.83; H72 -4.90 7.22 16.08; H73 -4.20 8.05 14.69; C74 -3.47 4.80 15.00; H75 -3.61 4.91 16.08; H76 -3.43 3.73 14.77; H77 -2.51 5.24 14.74; Cl78 -1.23 7.83 13.89", "the saddle": "Co52 -2.51 7.09 12.12; Co53 -1.25 9.29 12.04; Co56 0.04 7.08 12.05; Co59 -6.16 4.98 11.97; Co63 -3.70 4.98 11.98; Co64 -4.93 7.12 11.97; Si65 -2.65 6.48 15.19; C66 -4.36 5.77 15.06; H67 -4.61 5.45 16.09; H68 -5.11 6.49 14.73; H69 -4.42 4.89 14.41; C70 -2.76 7.84 16.47; H71 -3.30 8.70 16.07; H72 -3.33 7.47 17.33; H73 -1.78 8.18 16.81; C74 -1.41 5.16 15.58; H75 -1.77 4.60 16.46; H76 -1.30 4.45 14.76; H77 -0.42 5.56 15.81; Cl78 -1.10 7.86 13.97", "the path's end": "Co52 -2.47 7.11 12.11; Co53 -1.22 9.26 11.97; Co56 0.02 7.11 11.98; Co59 -6.16 4.98 11.98; Co63 -3.71 4.97 11.97; Co64 -4.94 7.11 11.97; Si65 -2.75 5.76 15.90; C66 -4.44 5.12 15.52; H67 -4.71 4.31 16.21; H68 -5.20 5.90 15.59; H69 -4.49 4.70 14.50; C70 -2.64 6.48 17.61; H71 -3.40 7.26 17.76; H72 -2.81 5.71 18.36; H73 -1.66 6.92 17.79; C74 -1.41 4.53 15.58; H75 -1.50 3.69 16.27; H76 -1.47 4.12 14.57; H77 -0.41 4.97 15.70; Cl78 -2.40 7.43 14.63"}, "run_times": ["search for the lowest product with the learned potential PET-OMat and D3(BJ), 2 runs (78 atoms): 95 to 172 s each on 16 vCPUs (AMD EPYC).", "first guesses at the step's saddles with the learned potential PET-OMat and D3(BJ), 2 runs (78 atoms): 147 to 271 s each on 16 vCPUs (AMD EPYC, Intel Xeon).", "relaxations with a learned potential, and not DFT, 2 runs (64 to 78 atoms): 2 to 40 s each on one shared H100.", "checks of the proposed structures with the learned potential PET-OMat and D3(BJ), 3 runs (78 atoms): 13 to 59 s each on 8 vCPUs (AMD EPYC, Intel Xeon).", "r²SCAN+rVV10 relaxation in our DFT code, with the learned potential PET-OMat choosing the steps, 9 runs (64 to 78 atoms): 350 to 1,172 s each on 16 vCPUs (AMD EPYC, Intel Xeon).", "r²SCAN+rVV10 single point in our DFT code, with a search for lower electronic states, 12 runs (64 to 78 atoms): 313 to 1,546 s each on 16 vCPUs (AMD EPYC, Intel Xeon).", "r²SCAN+rVV10 relaxation of a molecule in our DFT code, with the learned potential PET-MAD choosing the steps, 3 runs (14 atoms): 22 to 39 s each on 8 vCPUs (AMD EPYC).", "r²SCAN+rVV10 single point of a molecule in our DFT code, with a search for lower electronic states, 3 runs (14 atoms): 30 to 158 s each on 8 vCPUs (AMD EPYC, Intel Xeon).", "search for the step's paths with the learned potential PET-OMat and D3(BJ) (78 atoms): 766 s on 16 vCPUs (AMD EPYC).", "searches for saddles and their ends with a learned potential, and not DFT, 3 runs (78 atoms): 29 to 46 s each on one shared H100.", "turning groups about their bonds, with no energies: 3 s on 4 vCPUs (AMD EPYC).", "r²SCAN+rVV10 search for saddles and their ends in our DFT code, with the learned potential PET-OMat choosing the steps (78 atoms): 11,450 s on 16 vCPUs (AMD EPYC).", "rev-vdW-DF2 single point of a molecule in our DFT code, with a search for lower electronic states (14 atoms): 67 s on 8 vCPUs (Intel Xeon).", "RPBE single point of a molecule in our DFT code, with a search for lower electronic states (14 atoms): 41 s on 8 vCPUs (Intel Xeon).", "rev-vdW-DF2 single point in our DFT code, with a search for lower electronic states (78 atoms): 376 s on 16 vCPUs (Intel Xeon).", "RPBE single point in our DFT code, with a search for lower electronic states (78 atoms): 369 s on 16 vCPUs (AMD EPYC 9755).", "rev-vdW-DF2 single points on 3 structures in our DFT code, with a search for lower electronic states (78 atoms): 1,512 s on 16 vCPUs (Intel Xeon).", "RPBE single points on 3 structures in our DFT code, with a search for lower electronic states (78 atoms): 1,062 s on 16 vCPUs (AMD EPYC 9755).", "r²SCAN+rVV10 force constants by finite differences in our DFT code, 4 runs (64 to 78 atoms): 3,488 to 12,716 s each on 16 vCPUs (AMD EPYC, AMD EPYC 9755, Intel Xeon).", "r²SCAN+rVV10 force constants by finite differences in our DFT code (14 atoms): 695 s on 8 vCPUs (AMD EPYC 9755)."]}